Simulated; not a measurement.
{"formula": "Ag5ScF8", "space_group": "C2", "property": "Seebeck coefficient against doping and temperature", "of": {"carriers": "holes"}, "method": {"name": "Boltzmann equation at a constant relaxation time, on r²SCAN's bands with spin–orbit coupling", "program": "The DFT code and BoltzTraP2 26.3.1", "known_error": "In our only tests with gaps over 1 eV in r²SCAN, on three oxides and TiCoSb, whose gaps reach 2.2 eV, it fell short of all 14 measured coefficients, typically by a third."}, "notes": ["BoltzTraP2 interpolated the bands from 139 k-points that symmetry leaves distinct, and misses further points near the edges by about 1 meV.", "Each mass is that of one parabolic band with as many holes and the same conductivity or Seebeck coefficient. Those are of the holes alone, and count the undoped crystal's own among them.", "The values without an axis are for grains of all orientations side by side. In so low a symmetry the axes are the conductivity's principal ones, which are found anew at each doping and temperature.", "While one sign of carrier conducts, the coefficient depends on how the relaxation time changes with energy, and not on its length. The second set of values has scattering in proportion to the density of states, which in doped crystals missed measurements by more, nearly always falling short, and sometimes had the wrong sign.", "Doping only moves the Fermi level in the static crystal's bands, which is crude at 10²¹ per cm³. Phonon drag and polarons are left out, and whether the crystal can be so doped or so heated isn't calculated.", "The remaining notes are on the crystal's structure and ground state.", "r²SCAN puts Cu's and Ag's filled d levels too high, so such a compound's gap is typically 1 to 2 eV too narrow, and can close."], "caution": "Some of these results are doubtful; see the notes after them.", "values": {"net_doping_per_cm3": [1e+18, 1e+19, 1e+20, 1e+21], "seebeck_coefficient_microvolt_per_K": {"300 K": [762, 564, 366, 170], "600 K": [824, 626, 427, 230], "900 K": [-332, 628, 468, 270]}, "seebeck_coefficient_with_scattering_by_density_of_states_microvolt_per_K": {"300 K": [710, 512, 314, 125], "600 K": [785, 599, 401, 206], "900 K": [-836, -403, 420, 250]}, "seebeck_coefficient_by_axis_microvolt_per_K": {"best conducting": {"300 K": [768, 569, 371, 174], "600 K": [819, 620, 422, 222], "900 K": [-232, 623, 453, 255]}, "second": {"300 K": [753, 555, 357, 162], "600 K": [818, 620, 422, 225], "900 K": [-361, 629, 470, 274]}, "third": {"300 K": [764, 566, 368, 172], "600 K": [851, 653, 455, 259], "900 K": [-452, 641, 499, 302]}}, "conductivity_over_relaxation_time_1e18_per_ohm_m_s": {"300 K": [0.0013, 0.013, 0.13, 1.1], "600 K": [0.00066, 0.0066, 0.065, 0.6], "900 K": [0.0014, 0.0046, 0.045, 0.42]}, "conductivity_over_relaxation_time_by_axis_1e18_per_ohm_m_s": {"best conducting": {"300 K": [0.0019, 0.019, 0.19, 1.7], "600 K": [0.001, 0.01, 0.1, 0.92], "900 K": [0.0018, 0.0066, 0.065, 0.61]}, "second": {"300 K": [0.0013, 0.013, 0.13, 1.1], "600 K": [0.00063, 0.0063, 0.062, 0.57], "900 K": [0.0014, 0.0043, 0.042, 0.4]}, "third": {"300 K": [0.00059, 0.0059, 0.058, 0.49], "600 K": [0.00034, 0.0034, 0.034, 0.32], "900 K": [0.0011, 0.0028, 0.027, 0.26]}}, "undoped_seebeck_coefficient_microvolt_per_K": {"900 K": -710}, "undoped_seebeck_coefficient_with_scattering_by_density_of_states_microvolt_per_K": {"900 K": -676}, "undoped_seebeck_coefficient_by_axis_microvolt_per_K": {"best conducting": {"900 K": -704}, "second": {"900 K": -712}, "third": {"900 K": -714}}, "undoped_conductivity_over_relaxation_time_1e18_per_ohm_m_s": {"900 K": 0.0071}, "undoped_conductivity_over_relaxation_time_by_axis_1e18_per_ohm_m_s": {"best conducting": {"900 K": 0.008}, "second": {"900 K": 0.0072}, "third": {"900 K": 0.0061}}, "undoped_carriers_of_each_sign_per_cm3": {"900 K": 1.4e+17}, "fermi_level_below_the_valence_band_top_eV": {"300 K": [-0.18, -0.12, -0.06, 0.0], "600 K": [-0.42, -0.3, -0.18, -0.06], "900 K": [-0.67, -0.49, -0.31, -0.13]}, "conductivity_mass_in_electron_masses": {"300 K": [22, 22, 22, 26], "600 K": [43, 43, 43, 47], "900 K": [63, 63, 63, 67]}, "seebeck_mass_in_electron_masses": {"300 K": [8.0, 8.0, 8.0, 7.3], "600 K": [6.5, 6.5, 6.4, 6.2], "900 K": [5.9, 5.9, 5.9, 5.8]}, "highest_power_factor_over_relaxation_time_1e10_W_per_m_K2_s": {"300 K": 3.2, "600 K": 3.2, "900 K": 3.1}, "doping_at_that_power_factor_per_cm3": {"300 K": 7e+20, "600 K": 1e+21, "900 K": 1e+21}, "seebeck_coefficient_at_that_power_factor_microvolt_per_K": {"300 K": 196, "600 K": 230, "900 K": 270}, "gap_of_these_bands_eV": 1.28}, "structure": {"cell": {"a": 9.285, "b": 7.385, "c": 7.308, "beta": 125.32}, "sites": [["Ag", "2a", 0, 0, 0], ["Ag", "4c", 0.1649, 0.2396, 0.5366], ["Ag", "4c", 0.1527, 0.4824, 0.9844], ["Sc", "2b", 0, 0.7411, 0.5], ["F", "4c", 0.0013, 0.7457, 0.2223], ["F", "4c", 0.0999, 0.1983, 0.8356], ["F", "4c", 0.1863, 0.5468, 0.6514], ["F", "4c", 0.1976, 0.9225, 0.6272]], "relaxed_in": "r²SCAN", "starting_structure": "a calculated one from the Alexandria database"}, "ground_state": {"method": "r²SCAN", "program": "dft", "energy_above_hull_meV_per_atom": 29, "magnetic_order": "none"}, "notes_on_the_results": {"notes": ["The undoped crystal's own electrons and holes change the coefficient by 10 μV/K or more up to 10¹⁹ per cm³ at 900 K, and the second set's often at heavier doping and lower temperature too. Those values, of which some even have their sign reversed, hang on the gap, and on giving electrons and holes the same relaxation time. r²SCAN usually makes a gap too narrow. HSE06 gives these bands a gap of 2.71 eV.", "The holes are so heavy that they may hop rather than move in bands, which the calculation assumes.", "The bands have a gap of 1.28 eV, against a gap of 1.36 eV without spin–orbit coupling.", "Within 0.3 eV of their top, the valence bands have maxima at the zone-boundary point k = (1, 0, 0) (one valley), at the zone-boundary point k = (0, 0, 0.5) (one valley, in one spin–orbit branch, 0.05 eV lower), at the zone-boundary point k = (1, 0, 0) (one valley, 0.11 eV lower), at a point near k = (0.67, 0.11, 0.04) (2 valleys, in one spin–orbit branch, 0.21 eV lower) and further off at other points. Here k is in the reciprocal axes of the conventional cell. Valleys with a barrier of under 15 meV between them count as one. Where the coupling parts the spins, a valley that is named for a point may lie beside it.", "The undoped values hang on the gap, and the coefficient above all on the assumption that electrons and holes have the same relaxation time. At 900 K the coefficient can be tens of μV/K off, since the sums count no state over 18 kT from the Fermi level. At 300 and 600 K the gap is too wide for the sums to give them.", "The highest power factor is sought among the dopings of 10¹⁷ to 10²¹ per cm³ that give the coefficient the carriers' own sign, and leave the Fermi level within 0.5 eV of the gap. At 600 and 900 K it is still rising at one of those limits.", "The remaining notes are on the crystal's structure and ground state.", "Another structure of this formula, one built by analogy with a form of TlAg₅F₈, in space group I-4, lies 13 meV per atom below the crystal."]}, "run_times": {"this_property": ["r²SCAN+SOC single point with band energies, 3 runs (14 atoms, 45 k-points): from 23 s (bands at 59 k-points) to 36 s (bands at 80 k-points) on 16 vCPUs, summing to 86 s.", "BoltzTraP2, band interpolation and Boltzmann transport (14 atoms, 34 bands, 139 irreducible k-points): 13 s on 4 vCPUs (Intel Xeon).", "BoltzTraP2, band interpolation and search for valleys (14 atoms, 34 bands, 139 irreducible k-points): 4 s on 4 vCPUs (Intel Xeon).", "Together these used 24 vCPU-minutes."]}}